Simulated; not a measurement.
{"formula": "ScVPd14", "space_group": "P4/mmm", "property": "magnetic ground state among collinear orders", "method": {"name": "r²SCAN", "program": "dft", "known_error": "On metals of V to Ni other than oxides and halides in our tests, it told rightly whether a magnet has a net moment or is an antiferromagnet in 82 of 96, made strong magnets' net moments 14% too large on average, and gave moments to 13 of 22 that have no magnetic order. Its competing phases and elements may have used any of our builds. Put on one zero, their energies agreed within 0.13 meV per atom in nine of ten, but about one magnetic run in fifty ended in another state."}, "notes": ["The moments are spins alone, and a site's is that within a sphere whose radius is about 0.4 of its atom's shortest bond.", "A label such as Pd1 counts that element's sites, in the structure's order.", "The polarisation is averaged over about 0.1 eV.", "Moments that are too large can reverse the polarisation's sign, as they do in iron.", "In our tests r²SCAN made most magnetic metals' net moments too large, a few by over half. A weak moment can be several times too large, and even a large one may not be real."], "caution": "Some of these results are doubtful; see the notes after them.", "values": {"magnetic_order": "ferromagnetic", "kind_of_order_is_decided_in_this_method": true, "net_moment_μB_per_formula_unit": 1.25, "magnetisation_T": 0.061, "site_moments_μB": {"V": 1.63, "Pd1": -0.07, "Pd2": 0.06, "Pd3": -0.08, "Pd4": -0.05, "Pd5": -0.05}, "spin_polarisation_at_fermi_level_percent": 23, "list_of_orders": [{"order": "parallel spins", "energy_meV_per_magnetic_atom": 0}, {"order": "spins opposed in none of the V–V pairs at 5.52 Å and half at 7.87 Å", "energy_meV_per_magnetic_atom": 14.8}, {"order": "spins opposed in none of the V–V pairs at 5.52 Å and all at 7.87 Å", "energy_meV_per_magnetic_atom": 25}, {"order": "spins opposed in all of the V–V pairs at 5.52 Å and all at 7.87 Å", "energy_meV_per_magnetic_atom": 32}]}, "structure": {"cell": {"a": 5.522, "c": 7.874}, "sites": [["Sc", "1a", 0, 0, 0], ["V", "1c", 0.5, 0.5, 0], ["Pd", "1b", 0, 0, 0.5], ["Pd", "1d", 0.5, 0.5, 0.5], ["Pd", "2e", 0, 0.5, 0.5], ["Pd", "2f", 0, 0.5, 0], ["Pd", "8r", 0.2528, 0.2528, 0.2453]], "relaxed_in": "r²SCAN", "starting_structure": "a calculated one from the Alexandria database"}, "ground_state": {"method": "r²SCAN", "program": "dft", "energy_above_hull_meV_per_atom": 25}, "notes_on_the_results": {"notes": ["By their coarse meshes of k-points, the list's energies can be several meV off.", "This is the lowest state found from eight collinear starts. The list's distances and energies, per V, are from rougher runs with fewer k-points, on the structure relaxed from parallel spins. With the full k-points, and relaxed only where that promised a gain, the best other state of short period (spins opposed in none of the pairs at 5.52 Å and all at 7.87 Å) lies 25 meV per V higher. An order that turns over less often, as with two layers up and two down, or unevenly, as with one spin in four, lies closer to parallel spins, at +18.9 meV per V with the full k-points, but isn't counted as the best other state. The list leaves out further states, from +35 up."]}}